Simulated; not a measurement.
{"formula": "Sr4PdO6", "space_group": "R-3c", "property": "relaxed structure and formation energy", "method": {"name": "r²SCAN", "program": "dft", "known_error": "On oxides and halides in our tests, it missed measured formation enthalpies by 0.07 eV per atom and volumes by 1% on average. Its competing phases and elements may have used one too. Put on one zero, their energies agreed within 0.13 meV per atom in nine of ten, but about one magnetic run in fifty ended in another state."}, "notes": ["A learned potential took the relaxation's first steps, and DFT finished it. No distortion of lower symmetry was looked for, except any that an order of spins or orbitals brings, so the crystal may be unstable against one.", "The hull is built from a list of measured and predicted phases of these elements, in the same method. Most of those were relaxed by a learned potential and then loosely by DFT, which in a few left the potential's cell as it was.", "In our tests the cohesive energies of 22 transition metals missed by 0.4 eV per atom on average, and a compound carries its elements' errors in proportion.", "A label such as Sr1 counts that element's sites, in the structure's order.", "The formation energy is relative to fcc Sr (ferromagnetic in r²SCAN, unlike the real metal; the moments lower that metal by about 8 meV per Sr atom), fcc Pd (ferromagnetic in r²SCAN, unlike the real metal; the moments lower that metal by about 10 meV per Pd atom) and O₂ molecules.", "Our list of phases has no other structure of this formula, so none was compared.", "In our tests on compounds of Rh, Ir, Pd, Pt or Au with oxygen or a halogen, the gap in r²SCAN was typically 30 to 50% narrower than HSE06's, which may itself be too wide."], "structure": {"cell": {"a": 9.724, "c": 11.901}, "sites": [["Sr", "6a", 0, 0, 0.25], ["Sr", "18e", 0.3696, 0, 0.25], ["Pd", "6b", 0, 0, 0], ["O", "36f", 0.0271, 0.1848, 0.4004]], "relaxed_in": "r²SCAN", "before_relaxation": {"source": "a calculated one from the Materials Project", "space_group": "R-3c", "cell": {"a": 9.736, "c": 11.929}, "sites": [["Sr", "6a", 0, 0, 0.25], ["Sr", "18e", 0.3698, 0, 0.25], ["Pd", "6b", 0, 0, 0], ["O", "36f", 0.0275, 0.185, 0.4005]]}}, "values": {"formation_energy_eV_per_atom": -2.442, "energy_above_hull_meV_per_atom": 0, "cohesive_energy_eV_per_atom": 5.02, "band_gap_eV": 2.01, "gap_is_direct": true, "least_direct_gap_eV": 2.01, "density_g_per_cm3": 5.65, "volume_Å3_per_atom": 14.76, "magnetic_order": "none", "dimensions_of_bonding": 3, "is_polar": false, "nearest_neighbours_Å": {"Pd–O": 2.06, "Sr–O": 2.46}, "neighbours": {"Sr1": "6 O at 2.46 Å [distorted SrO₆ trigonal prism]", "Sr2": "8 O at 2.59 to 2.74 Å", "Pd": "6 O at 2.06 Å [PdO₆ octahedron]", "O": "1 Pd at 2.06 Å and 5 Sr at 2.46 to 2.74 Å"}, "shortest_distances_of_other_pairs_Å": {"Sr–Pd": 2.98, "Sr–Sr": 3.59}, "lowest_mixture_of_other_formulas": [{"formula": "Sr15Pd5O24", "space_group": "C2", "share_of_atoms": 0.8, "formation_energy_eV_per_atom": -2.333, "structure_is_from": "the Materials Project"}, {"formula": "SrO", "space_group": "Fm-3m", "share_of_atoms": 0.145, "formation_energy_eV_per_atom": -2.976, "structure_is_from": "the Materials Project"}, {"formula": "SrO2", "space_group": "C2/c", "share_of_atoms": 0.054, "formation_energy_eV_per_atom": -2.097, "structure_is_from": "OQMD"}], "energy_above_that_mixture_meV_per_atom": -28}, "notes_on_the_results": {"notes": ["Through its 6 O, Sr1 shares faces with 2 Pd, edges with 9 Sr, and corners with 6 Sr (Sr–O–Sr 169°). Through its 8 O, Sr2 shares faces with 4 Sr and 2 Pd, edges with 7 Sr, and corners with 6 Sr and 2 Pd. Through its 6 O, Pd shares faces with 8 Sr, and corners with 6 Sr.", "The SrO₂ in the mixture lies 9 meV per atom below a measured form, which is in space group I4/mmm (COD 1010114).", "The relaxed crystal is itself among the listed phases, one from the Materials Project, and the Materials Project or the COD lists a sample in its space group.", "No moments survive from a start with parallel spins.", "The band gap is direct, at Γ."]}, "run_times": {"relaxation_and_ground_state": ["The learned potential PET-MAD, first guess at the structure, which DFT may not use (22 atoms): 11 s on 4 vCPUs (AMD EPYC).", "r²SCAN single point, 2 runs (22 atoms): 19 s (32 k-points, spin-polarised) and 22 s (128 k-points) on 4 vCPUs (AMD EPYC).", "r²SCAN relaxation (22 atoms, 32 k-points, 4 steps): 16 s on 4 vCPUs (AMD EPYC).", "r²SCAN single point with band energies (22 atoms, 32 k-points, bands at 42 k-points): 8 s on 16 vCPUs (AMD EPYC).", "r²SCAN single point with band energies, 2 runs (22 atoms, 32 k-points): 10 s (bands at 4 k-points) and 13 s (bands at 12 k-points) on 4 vCPUs (AMD EPYC).", "Together these used 8.2 vCPU-minutes."]}}